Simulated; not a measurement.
{"formula": "La5Si3", "space_group": "I4/mcm", "property": "vacancy", "of": {"defect": "La vacancy", "site": ["La", "4c", 0, 0, 0], "charge": 0}, "method": {"name": "r²SCAN supercell, relaxed in a fixed cell", "program": "dft", "known_error": "In 25 pure metals the vacancy's energy was 0.3 eV from the measured one on average and up to 1.1 eV off; no alloy or metallic compound was checked, and of magnetic compounds only two oxides, whose O vacancies were 0.3 and 0.9 eV too high."}, "notes": ["It is in a ferromagnetic supercell of 64 atoms that repeats every 11.4 Å.", "In the compound the chemical potential of La is at most its element's, and wherever it is lower, the vacancy costs less by as much.", "An element's sites are numbered in the order in which the structure lists them.", "The remaining notes are on the crystal's structure and ground state.", "r²SCAN can give a metal moments that are too large, or that the real one lacks, and can choose the wrong order."], "caution": "The crystal's structure or ground state is in some doubt; see the notes after the results.", "values": {"formation_energy_with_its_atom_put_in_its_element_eV": 0.78, "the_same_with_no_atom_moved_eV": 1.46, "element_as": "double hcp La (space group P6_3/mmc)", "change_of_net_moment_muB": -4.1}, "structure": {"cell": {"a": 8.035, "c": 14.037}, "sites": [["La", "4c", 0, 0, 0], ["La", "16l", 0.1789, 0.6789, 0.1471], ["Si", "4a", 0, 0, 0.25], ["Si", "8h", 0.3887, 0.8887, 0]], "relaxed_in": "r²SCAN", "starting_structure": "a measured one from the Crystallography Open Database"}, "ground_state": {"method": "r²SCAN", "program": "dft", "energy_above_hull_meV_per_atom": 0, "magnetic_order": "ferromagnetic"}, "notes_on_the_results": {"notes": ["Of the sites that DFT relaxed, the cheapest is La1.", "Relaxing moves the nearest atoms: 6 Si by 0.13 Å outwards on average; 8 La by 0.18 Å inwards.", "A learned potential (PET-OMat) gave DFT its first guesses. It finds the crystal itself ready to distort, which may be its own error, so it didn't look for other minima, and one may be lower. Also relaxed: La2, 0.71 eV higher (its largest move is La's 0.89 Å and its shortest new contact is La–Si at 3.07 Å). That comparison is only on the relaxation's coarser k-points.", "The remaining notes are on the crystal's structure and ground state.", "Learned potentials relaxed some other structures of this formula and put them higher, and DFT didn't calculate them, so one may still be lower."]}, "run_times": {"this_property": ["The learned potential PET-OMat, relaxations of a supercell with a vacancy (63 atoms, 2 defect positions): 66 s on 16 vCPUs (AMD EPYC).", "r²SCAN relaxation in a fixed cell, 4 runs (8 k-points, spin-polarised): from 87 s (64 atoms, 4 steps) to 5.3 min (63 atoms, 7 steps) on 16 vCPUs, summing to 13 min.", "r²SCAN single point (16 atoms, 400 k-points, spin-polarised): 5 s on one H100 GPU.", "r²SCAN single point (16 atoms, 32 k-points, spin-polarised): 67 s on 4 vCPUs (Intel Xeon Platinum 8259CL).", "r²SCAN single point, 3 runs (63 atoms, spin-polarised): from 69 s (8 k-points) to 7.3 min (100 k-points) on 16 vCPUs (AMD EPYC), summing to 13 min.", "Together these used 7.2 vCPU-hours and 5 s of an H100.", "Its runs, timed or not, include those on the perfect crystal, but not any shared ones behind its element's energy."]}}